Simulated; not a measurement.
{"formula": "Cs2CdI2Cl2", "space_group": "I4/mmm", "property": "refractive index and optical absorption", "method": {"name": "r²SCAN+rVV10 by independent particles, moved to HSE06's gap, without excitons, local fields, phonons or spin–orbit coupling", "program": "dft", "known_error": "In our tests on 54 crystals with direct gaps over 1.2 eV, it missed the refractive index measured below the gap by 3% on average, while Abbe numbers were about a quarter too high, and absorption near the edge was often only half the measured."}, "notes": ["If p, d or f levels of I form a band edge, spin–orbit coupling mixes them, which can brighten a weak or forbidden transition, though not one that parity forbids, and can shrink the spread between polarisations.", "The onsets share the error of HSE06's gap. In our tests on 31 oxides and halides of Zn, Cd, Ga, In, Ge, Sn or Sb, HSE06's gap was nearly always narrower than the measured one, by 0.55 eV on average.", "The remaining notes are on the crystal's structure and ground state.", "The gap of a halide in r²SCAN+rVV10 is typically 25 to 35% too narrow, by our tests.", "With spin–orbit coupling a gap in r²SCAN+rVV10 is usually too narrow, so it needn't be nearer the real one than the gap without."], "caution": "Some of these results are doubtful; see the notes after them.", "values": {"refractive_index_at_long_wavelengths": 1.85, "electronic_permittivity": 3.4, "refractive_index_at_589_nm": 1.9, "refractive_index_at_589_nm_by_polarisation": {"across c": 1.86, "along c": 1.96}, "birefringence_at_long_wavelengths": 0.081, "birefringence_at_589_nm": 0.102, "abbe_number": 23, "onset_of_direct_absorption_at_1_per_μm_eV": 3.68, "onset_above_band_gap_eV": 0.27, "onset_of_direct_absorption_at_10_per_μm_eV": 4.53, "direct_absorption_at_589_nm_per_μm": 0, "efficiency_of_an_ideal_solar_cell_0.5_μm_thick_by_direct_absorption_percent": 0.9}, "structure": {"cell": {"a": 5.416, "c": 18.106}, "sites": [["Cs", "4e", 0, 0, 0.3726], ["Cd", "2a", 0, 0, 0], ["I", "4e", 0, 0, 0.1605], ["Cl", "4c", 0, 0.5, 0]], "relaxed_in": "r²SCAN+rVV10", "starting_structure": "a calculated one, made by putting other elements into a structure from the Materials Project or the Crystallography Open Database and relaxing it with the learned potential PET-OMat"}, "ground_state": {"method": "r²SCAN+rVV10", "program": "dft", "energy_above_hull_meV_per_atom": 0, "magnetic_order": "none"}, "notes_on_the_results": {"notes": ["Every transition is moved up by 0.59 eV, which makes the least direct gap 3.42 eV, as in HSE06. That is also its band gap, to within 0.02 eV.", "The transition across r²SCAN+rVV10's least direct gap, at Γ, is weak: its Kane energy 2|p|²/m is 0.58 eV, as a mean over polarisations (0.87 across c and 0.00 along c). That is summed over the 2 transitions within about 0.03 eV of the lowest. The first transition at that point whose mean Kane energy is 1 eV or more lies 0.32 eV higher.", "Some polarisation reaches 1 per μm at 3.58 eV, and at 3.69 eV all of them do, a spread of 0.11 eV. By axis, it is first reached at 3.58 eV across c and 3.69 eV along c.", "Up to 10 eV, the mean ε₂, smoothed by 0.1 eV, has peaks of 1.6 at 5.0 eV, 5.5 at 7.0 eV and 4.9 at 8.2 eV.", "Spin–orbit coupling, which is left out, narrows the least direct gap by 0.32 eV, and may move the onsets by as much. A solar cell's efficiency could be far from this one."]}, "run_times": {"this_property": ["HSE06 single point with band energies (7 atoms, 75 k-points, bands at 5 k-points): 30 s on 16 vCPUs (AMD EPYC).", "r²SCAN+rVV10 single point with independent-particle optics (7 atoms, 75 k-points, 89 bands, k·p interpolation between the k-points): 34 s on 4 vCPUs (Intel Xeon).", "r²SCAN+rVV10 single point with independent-particle optics (7 atoms, 75 k-points, 1 k-point for the optics, 19 empty bands): 19 s on 4 vCPUs (Intel Xeon).", "Together these used 12 vCPU-minutes."]}}